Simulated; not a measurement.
{"formula": "CrPt3", "space_group": "Pm-3m", "property": "relaxed structure and ground state", "method": {"name": "LAK", "program": "VASP 6.6.1", "in_general": "The crystal is relaxed with density functional theory in VASP, a plane-wave PAW code, using LAK, a meta-GGA functional, with spin. DFT starts from a learned potential's guess (PET-MAD or PET-OMat) where that lies near the starting structure, and from the starting structure too where the guess goes far. A few collinear magnetic orders are tried wherever a moment survives, and the relaxation keeps the starting symmetry unless such an order lowers it. All this is at 0 K, for perfectly ordered crystals, without zero-point energy, spin–orbit coupling, a Hubbard U or long-range dispersion forces. VASP gives the energies, forces and stresses, and our own optimiser moves the atoms and the cell, with the stress corrected for the finite cutoff."}, "caution": "Some of these results are doubtful; see the notes after them.", "structure": {"cell": {"a": 3.956}, "sites": [["Cr", "1a", 0, 0, 0], ["Pt", "3c", 0, 0.5, 0.5]], "relaxed_in": "LAK", "starting_structure": "a measured one from the Crystallography Open Database", "before_relaxation": {"space_group": "Pm-3m", "cell": {"a": 3.873}, "sites": [["Cr", "1a", 0, 0, 0], ["Pt", "3c", 0, 0.5, 0.5]]}}, "values": {"volume_Å3_per_atom": 15.48, "density_g_per_cm3": 17.09, "formation_energy_eV_per_atom": -0.292, "band_gap_eV": 0.0, "magnetic_order": "antiferromagnetic", "net_spin_moment_μB_per_formula_unit": 0.0, "largest_atomic_spin_moment_μB": 3.25}, "measured": ["Measured at an unlisted temperature: a = 3.873 Å (Bronger and Klemm, Zeitschrift für anorganische und allgemeine Chemie 319, 58, 1962; COD 1524103). The relaxed volume is 6.6% larger."], "notes_on_the_results": {"notes": ["Relaxed CrPt₃: space group Pm-3m, 4 atoms in the primitive cell, 15.48 Å³ per atom, 17.09 g/cm³", "Neighbours: Cr has 12 Pt at 2.80 Å [cuboctahedron]. Pt has 4 Cr at 2.80 Å and 8 Pt at 2.80 Å [cuboctahedron]. The shortest Cr–Cr distance is 3.96 Å.", "Formation energy: −0.292 eV per atom, from antiferromagnetic bcc Cr (space group Im-3m) and fcc Pt (space group Fm-3m, ferromagnetic in LAK, unlike the real metal).", "Magnetism: antiferromagnetic, with no net moment. Spins are opposed in 1/6 of the Cr–Cr pairs at 3.96 Å and in 1/3 at 5.60 Å. The spins form (100) layers 4.0 Å apart, two up and two down. The moments within atomic spheres, whose radii are about 0.4 of each atom's shortest bond and so grow with it, are Cr ±3.25; Pt ±0.24 and 0.00 μB.", "This is the lowest state found from five collinear starts. On the structure relaxed from parallel spins, rougher runs with fewer k-points give the states these energies in meV per Cr, by the share of Cr–Cr pairs that are opposed: this order (1/6 at 3.95 Å), −42; parallel, 0; all at 3.95 Å, +35; 1/3 at 3.95 Å, +62. With each relaxed and with the full k-points, this state lies 48 meV per Cr below parallel spins. The list leaves out further states, from +97 up.", "By our own fit to the orders' energies, the couplings compete. So a non-collinear order, which this search leaves out, is likely to be lower.", "This order strains the crystal by up to 0.6% and shifts atoms by up to 0.04 Å, which is averaged out in the structure above.", "Band gap (LAK): none, so it is a metal. The density of states at the Fermi level, averaged over about 0.1 eV, is 1.12 per eV per atom."]}, "run_times": {"this_calculation": ["VASP, LAK single point, 8 runs (spin-polarised): from 52 s (4 atoms, 5×5×5 k-mesh, light settings) to 6.7 min (8 atoms, 7×7×7 k-mesh) on 4 vCPUs, summing to 28 min.", "VASP, LAK single point, 3 runs (16 atoms, spin-polarised): from 7.8 min (128 k-points, light settings) to 16 min (196 k-points) on 16 vCPUs, summing to 34 min.", "The learned potential PET-OMat, finite-difference Hessian to precondition DFT's relaxation, 5 runs: from 7 s to 9 s (both of those: 4 atoms) on 4 vCPUs (Intel Xeon), summing to 38 s.", "VASP, LAK relaxation (4 atoms, 500 k-points, spin-polarised, 4 steps): 5.5 min on 4 vCPUs (AMD EPYC).", "VASP, LAK relaxation, 4 runs (spin-polarised): from 2.8 min (4 atoms, 2,048 k-points, 3 steps) to 32 min (16 atoms, 98 k-points, 4 steps) on 16 vCPUs, summing to 46 min.", "VASP, LAK single point with band energies (16 atoms, 196 k-points, bands at 75 k-points, spin-polarised): 35 min on 16 vCPUs (AMD EPYC).", "Together these used 33 vCPU-hours."]}}